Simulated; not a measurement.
{"formula": "Ti6Ni7Al16", "space_group": "Fm-3m", "property": "surface energy and work function", "of": {"face": "(1 1 0)", "terminations": ["Ti2Al2, with 2 Al at 0.49 Å beneath it as cut", "Ti2Ni3Al8, with Ti2Al2 at 1.48 Å beneath it as cut"]}, "method": {"name": "r²SCAN on a slab", "program": "dft", "known_error": "In our r²SCAN tests, work functions were 0.2 eV too low on average and up to 0.7 (37 faces of 16 crystals), and five elements' mean surface energies within 21% of measurement; compounds' are untested."}, "notes": ["The slab has no spin, so any moment that Ni would take up at the face is left out.", "The surface stress is rough: in our test on one face of a metal, it went from 0.8 to 1.9 N/m with the mesh and the thickness.", "The cut breaks 18.5 Al–Al (2.66 to 2.89 Å), 14.4 Ni–Al (2.40 to 2.58 Å), 12.3 Ti–Al (2.71 to 3.05 Å), 8.2 Ti–Ni (3.04 Å) and 6.2 Ti–Ti (3.03 Å) bonds per nm², for the two new faces together.", "The slab's two sides differ, so its energy and stress are their means, and any pair of numbers is in the order of the terminations.", "The slab is bare and stoichiometric. A learned potential (PET-OMat) chose its cut and starting positions, from which r²SCAN relaxed it, with its middle held. A reconstruction may have been missed, and no other thickness was tried."], "values": {"mean_surface_energy_J_per_m2": 1.93, "work_function_eV": [4.25, 4.43], "mean_tensile_surface_stress_averaged_over_directions_N_per_m": 2.4, "outer_atoms_move_out_from_slab_middle_A": [{"Al": 0.06, "Ti": -0.32}, {"Ti": -0.14, "Ni": {"least": -0.22, "greatest": -0.07}, "Al": {"least": 0.0, "greatest": 0.17}}]}, "structure": {"cell": {"a": 11.734}, "sites": [["Ti", "24e", 0.3173, 0, 0], ["Ni", "4a", 0, 0, 0], ["Ni", "24d", 0, 0.25, 0.25], ["Al", "32f", 0.119, 0.119, 0.119], ["Al", "32f", 0.3372, 0.3372, 0.3372]], "relaxed_in": "r²SCAN", "starting_structure": "a calculated one from the Materials Project", "slab": {"atoms": 87, "thickness_A": 12.4, "surface_cell": {"a": 8.3, "b": 11.73, "gamma": 90.0}}}, "ground_state": {"method": "r²SCAN", "program": "dft", "energy_above_hull_meV_per_atom": 0, "magnetic_order": "none"}, "notes_on_the_results": {"notes": ["Another cut of this face gives 2.0 J/m², as the mean of its two sides."]}, "run_times": {"this_property": ["The learned potential PET-OMat, first guess at the structure, which DFT may not use (29 atoms): 7 s on 4 vCPUs (AMD EPYC).", "The learned potential PET-OMat, screening and relaxations of candidate slabs, 4 runs: from 38 s (at most 112 atoms, 1 face) to 3.7 min (at most 200 atoms, 3 faces) on 16 vCPUs, summing to 6.7 min.", "r²SCAN relaxation in a fixed cell (58 atoms, 25 k-points, cell with vacuum, 5 steps): 3.5 min on 4 vCPUs (Intel Xeon Platinum 8488C).", "r²SCAN relaxation in a fixed cell (58 atoms, 25 k-points, cell with vacuum, 4 steps): 5 s on one H100 GPU.", "r²SCAN relaxation in a fixed cell, 3 runs (cell with vacuum): from 33 s (58 atoms, 25 k-points, 6 steps) to 2.5 min (87 atoms, 20 k-points, 5 steps) on 16 vCPUs (Intel Xeon), summing to 4.9 min.", "r²SCAN single point, 5 runs: from 94 s (58 atoms, 49 k-points, cell with vacuum) to 22 min (87 atoms, 35 k-points, cell with vacuum) on 4 vCPUs, summing to 33 min.", "r²SCAN single point, 3 runs: from 48 s (58 atoms, 49 k-points, cell with vacuum) to 1.7 min (87 atoms, 35 k-points, cell with vacuum) on 16 vCPUs, summing to 4.0 min.", "Together these used 6.6 vCPU-hours and 5 s of an H100.", "These runs were for 5 cuts of its faces together."]}}